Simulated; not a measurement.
{"formula": "CuIn2", "space_group": "C2/c", "property": "electric field gradients and quadrupole couplings", "method": {"name": "r²SCAN", "program": "dft", "known_error": "In our tests on 74 crystals, 83 quadrupole couplings of various elements lay typically 10% from the measured ones, and within 25% four times in five, though small ones can be far off."}, "notes": ["The gradients are for atoms at rest. Vzz is the tensor's principal value of largest size. A coupling is the size of eQVzz/h, for the isotope's tabulated quadrupole moment Q (Stone, IAEA, INDC(NDS)-0833, 2021).", "Spin–orbit coupling is left out, which can move the gradients at and beside In. In our tests it moved some heavy elements' by next to nothing, and Bi's in Bi₂Se₃ by over half."], "caution": "Some of these results are doubtful; see the notes after them.", "structure": {"cell": {"a": 8.448, "b": 6.63, "c": 5.343, "beta": 128.41}, "sites": [["Cu", "4e", 0, 0.0001, 0.25], ["In", "8f", 0.1628, 0.3371, 0.1639]], "relaxed_in": "r²SCAN", "starting_structure": "a calculated one from the Alexandria database"}, "values": {"sites": {"Cu": {"Vzz_1e21_V_per_m2": -1.89, "asymmetry": 0.0, "Vzz_axis": "along c (towards a neighbouring Cu)", "isotope": "63Cu", "quadrupole_coupling_size_MHz": 10.0, "highest_NQR_line_MHz": 5.02}, "In": {"Vzz_1e21_V_per_m2": -5.16, "asymmetry": 0.21, "isotope": "115In", "quadrupole_coupling_size_MHz": 96.3, "highest_NQR_line_MHz": 16.0}}}, "ground_state": {"method": "r²SCAN", "program": "dft", "energy_above_hull_meV_per_atom": 56, "magnetic_order": "none"}, "notes_on_the_results": {"notes": ["By Löwdin's projections, Cu's d orbitals hold 9.74 electrons, and dxy + dx²−y² − (dxz + dyz)/2 − dz² is −0.01, with z along the axis of Vzz. These counts move charge from anions to cations, so they compare only between sites with like neighbours, and to about 0.03 electron. A positive imbalance makes Vzz more positive, but uneven p orbitals, which aren't counted, often outweigh it.", "At In, a coarser mesh of k-points may change the gradient by up to a quarter, or by 0.04 × 10²¹ V/m² where it is small.", "The remaining notes are on the crystal's structure and ground state.", "The crystal's structure is within 0.1 Å of space group I4/mcm.", "The crystal lies 56 meV per atom above another structure of this formula, one built by analogy with a form of AuIn₂, in space group Fm-3m."]}, "run_times": {"this_property": ["r²SCAN single point with electric field gradients, 2 runs (6 atoms): 23 s (15×15×15 k-mesh) and 24 s (1,600 k-points) on 16 vCPUs.", "r²SCAN single point (6 atoms, 810 k-points): 73 s on 4 vCPUs (Intel Xeon).", "Together these used 17 vCPU-minutes."]}}